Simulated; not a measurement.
{"formula": "Pt5Cu2Sn", "space_group": "Pbam", "property": "electric field gradients and quadrupole couplings", "method": {"name": "r²SCAN", "program": "dft", "known_error": "These runs use's own PAW data, which differ from the ground state's."}, "notes": ["The gradients are for atoms at rest. Vzz is the tensor's principal value of largest size. A coupling is the size of eQVzz/h, for the isotope's tabulated quadrupole moment Q (Stone, IAEA, INDC(NDS)-0833, 2021). A site's number counts its element's sites in the structure's order.", "Spin–orbit coupling is left out, which can move the gradients at and beside Pt and Sn. In our tests it moved some heavy elements' by next to nothing, and Bi's in Bi₂Se₃ by over half."], "caution": "Some of these results are doubtful; see the notes after them.", "values": {"sites": {"Pt1": {"Vzz_1e21_V_per_m2": 11.8, "asymmetry": 0.04, "Vzz_axis": "at 23° to its shortest bond (to Sn)"}, "Pt2": {"Vzz_1e21_V_per_m2": -4.71, "asymmetry": 0.68, "Vzz_axis": "at 69° to its shortest bond (to Sn)"}, "Pt3": {"Vzz_1e21_V_per_m2": 8.84, "asymmetry": 0.28, "Vzz_axis": "at 43° to its shortest bond (to Cu)"}, "Cu": {"Vzz_1e21_V_per_m2": -1.58, "asymmetry": 0.97, "isotope": "63Cu", "quadrupole_coupling_size_MHz": 8.38, "highest_NQR_line_MHz": 4.81}, "Sn": {"Vzz_1e21_V_per_m2": -9.38, "asymmetry": 0.48}}}, "structure": {"cell": {"a": 5.52, "b": 10.916, "c": 3.981}, "sites": [["Pt", "2a", 0, 0, 0], ["Pt", "4g", 0.0239, 0.2543, 0], ["Pt", "4h", 0.2374, 0.6195, 0.5], ["Cu", "4h", 0.2206, 0.8653, 0.5], ["Sn", "2c", 0, 0.5, 0]], "relaxed_in": "r²SCAN", "starting_structure": "a calculated one from the Alexandria database"}, "ground_state": {"method": "r²SCAN", "program": "dft", "energy_above_hull_meV_per_atom": 30, "magnetic_order": "none"}, "notes_on_the_results": {"notes": ["By Löwdin's projections in the DFT code, Pt1's d orbitals hold 9.10 electrons, and dxy + dx²−y² − (dxz + dyz)/2 − dz² is −0.06, with z along the axis of Vzz; Pt2's d orbitals hold 9.10 electrons, and dxy + dx²−y² − (dxz + dyz)/2 − dz² is +0.05, with z along the axis of Vzz; Pt3's d orbitals hold 9.10 electrons, and dxy + dx²−y² − (dxz + dyz)/2 − dz² is −0.05, with z along the axis of Vzz. These counts move charge from anions to cations, so they compare only between sites with like neighbours, and to about 0.03 electron. A positive imbalance makes Vzz more positive, but uneven p orbitals, which aren't counted, often outweigh it.", "The gradient at Pt1, Pt2 and Pt3 is what is left of large parts that cancel.", "At Cu and Sn, a coarser mesh of k-points may change the gradient by up to a quarter, or by 0.04 × 10²¹ V/m² where it is small.", "We haven't compared a gradient at Pt1, Pt2 and Pt3 with measurement, so the known error doesn't cover it.", "Where the asymmetry is near 1, Vzz's sign and axis say little."]}, "run_times": {"this_property": ["r²SCAN single point with electric field gradients (16 atoms, 800 k-points): 3.9 min on 4 vCPUs (Intel Xeon).", "r²SCAN single point with electric field gradients on a coarser k-mesh as a check (16 atoms, 378 k-points): 67 s on 4 vCPUs (Intel Xeon).", "r²SCAN single point (16 atoms, 378 k-points): 36 s on 16 vCPUs (Intel Xeon).", "Together these used 30 vCPU-minutes."]}}